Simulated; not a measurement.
{"subject": "Diffusion of one Ir adatom at a close-packed step of Pt(100)", "series": ["Adatoms at a close-packed step of Pt(100), in which the adatom changes", "Ir adatoms at a close-packed step of metals' fcc (100) faces, in which the substrate's metal changes"], "substrate": "The cell has Pt₈₀ and one adatom, in 11.10 × 12.72 Å at 84°, and is 23.7 Å high. It was cut from the fcc crystal (a = 3.926 Å in r²SCAN+rVV10), with close-packed rows along x, and its lowest 40 atoms are held. The slab is the vicinal (9 1 1) face, whose straight steps have no kinks and lie only four or five rows apart. The clean slab was relaxed in each semilocal method, also from one random shake, which found nothing lower by over 0.02 eV. No other reconstruction was tried, whatever the real face does.", "method": {"r²SCAN+rVV10": "Plane-wave PAW in the DFT code, with a cutoff of 570 eV (the middle of a smooth one), 3 × 3 k-points centred on Γ, Gaussian smearing of 0.15 eV extrapolated to zero, and a dipole correction. Spin is collinear, with a free moment. Each site and saddle is converged to 0.03 eV/Å on DFT's own forces, and each saddle's DFT curvature along its path is negative or nearly zero, unless a doubt says otherwise. Forces had an SCF tolerance of 1e-6 eV an atom, which is looser than the default. Each energy had the default, and the program's search for lower electronic states.", "PBEsol": "Converged in the same way at its own lattice constant (-0.2%), with a cutoff of 420 eV. Its points began at r²SCAN+rVV10's, and it had no search of its own for other sites or paths.", "RPBE": "Converged in the same way at its own lattice constant (+1.7%), with a cutoff of 420 eV. Its points began at r²SCAN+rVV10's, and it had no search of its own for other sites or paths.", "search": "The learned potential PET-MAD-S v1.6.0, corrected to this case's 45 r²SCAN+rVV10 points, proposed the structures. From 25 unlike places it found 5 sites and traced 7 paths between sites, and 3 exchanges with one surface atom, of which DFT followed the lowest if it came within about 0.6 eV of the hops. Every energy here is DFT's, but which sites a saddle joins, and the stability of each point in other directions, rest on that corrected potential.", "left_out": "The energies have no zero-point or thermal part, and no spin–orbit coupling. The cell is neutral, and the surface has no defects but those named."}, "known_errors": ["Against 5 measured barriers along steps, r²SCAN+rVV10's median error is 35% (0.27 eV), and against 10 measured Ehrlich–Schwoebel barriers it is 0.15 eV (120% of their mean size), with 0.68 eV the worst. PBEsol's are 39% and 136%, and RPBE's 30% and 98%. Always guessing the median measured value would err by 18% and 0.05 eV (44%), so both miss our marks. It was noticed afterwards that one measured descent probably counts from a trap at the step's brink. Counted so, r²SCAN+rVV10's median error falls to 0.10 eV (85%), which still misses. Real steps have kinks, at which descent can be easier. On flat faces, mostly of metals, r²SCAN+rVV10's barriers have a median error of 26% against 87 measurements, which misses our mark of 20%.", "Against 26 measured adsorption energies of metal atoms, nearly all on metals, r²SCAN+rVV10's median error is 26% (0.53 eV; always guessing the measured median gives 15%), and it binds too strongly in 21. That misses our mark of 10%.", "A harder search from other starts, begun on another potential, was made for 7 random cases of this sort (1 slower one had not ended, and may do worse). It changed none of 27 barriers by over 0.03 eV, and 1 more had a value in only one of the searches. Rearranged structures are only met by chance, and it met one over 0.1 eV below the usual search's lowest in none of those cases.", "In 4 random cases at steps, one more layer with a finer k-mesh and more vacuum changed barriers by a mean of 0.02 eV (4% of their mean size) and at most 0.05 eV, and adsorption energies by a mean of 0.01 eV (1% or less of their mean size) and at most 0.01 eV. It changed one case's Ehrlich–Schwoebel barriers by more, from +0.09 to -0.06 eV by a hop, and from -0.07 to -0.16 by exchange. Wider terraces weren't tried. "], "meanings": "An adsorption energy is from the clean slab and the free atom, and is negative where the atom binds. The terrace's hop runs along the step, between the first and second rows behind the edge's own. A barrier for descending counts from the lowest site at the brink, or from the terrace's if the brink has none. An Ehrlich–Schwoebel barrier is the descent's saddle less that of the terrace's hop. In an exchange the adatom takes the place of an atom of the edge, and pushes it out to the step's foot. Exchange on the terrace and along the foot isn't covered, though on some (100) faces it is the terrace's easier move.", "doubts": ["Some of these results are doubtful; see the notes after them."], "energies_eV": {"barrier for hopping on the terrace": {"r²SCAN+rVV10": 1.42, "PBEsol": 1.442, "RPBE": 1.239}, "barrier for hopping along the step's foot": {"r²SCAN+rVV10": 0.971, "PBEsol": 1.013, "RPBE": 0.88}, "barrier for descending by a hop": {"r²SCAN+rVV10": 1.36, "PBEsol": 1.599, "RPBE": 1.257}, "Ehrlich–Schwoebel barrier, by a hop": {"PBEsol": 0.102, "RPBE": -0.034}, "barrier for descending by exchange": {"r²SCAN+rVV10": 0.484, "PBEsol": 0.589, "RPBE": 0.469}, "Ehrlich–Schwoebel barrier, by exchange": {"PBEsol": -0.908, "RPBE": -0.822}, "adsorption energy at the step's foot": {"r²SCAN+rVV10": -6.286, "PBEsol": -6.992, "RPBE": -5.299}, "adsorption energy in the rearranged structure": {"r²SCAN+rVV10": -6.459}}, "agreement_between_methods": ["The barrier for hopping along the step's foot spans 0.133 eV among these 3 methods, or 14% of their mean size.", "They disagree on the sign of the Ehrlich–Schwoebel barrier, by a hop.", "The adsorption energy at the step's foot spans 1.693 eV among these 3 methods, or 27% of their mean size.", "Of descent by a hop and descent by exchange, descent by exchange is lower in r²SCAN+rVV10, PBEsol and RPBE."], "rates_per_second": {"about": "At 25, 100, 250 and 400 °C, for crossing one copy of that saddle from the site that its barrier counts from, by transition-state theory with no tunnelling or recrossing. Every method takes r²SCAN+rVV10's prefactors, which treat the adatom alone, on a held slab, as a quantum harmonic oscillator. The prefactors haven't been checked against measurements, and an error of 0.1 eV in a barrier changes a rate 49-fold at 25 °C and 5.6-fold at 400 °C.", "hopping on the terrace": {"prefactor": "2.4e12, 2.4e12, 2.4e12, 2.4e12 (from vibrations of 3.2, 3.3 and 4.1 THz at the site, and 4.0 and 4.5 THz across the saddle)", "r²SCAN+rVV10": "2.4e-12, 1.6e-7, 5.0e-2, 5.6e1", "PBEsol": "1.0e-12, 8.0e-8, 3.1e-2, 3.8e1", "RPBE": "2.7e-9, 4.4e-5, 2.8e0, 1.3e3", "fastest_over_slowest": "2.7e3, 5.5e2, 90, 33"}, "hopping along the step's foot": {"prefactor": "3.7e12, 3.7e12, 3.6e12, 3.6e12 (from vibrations of 3.5, 3.5 and 3.9 THz at the site, and 3.1 and 4.3 THz across the saddle)", "r²SCAN+rVV10": "1.4e-4, 2.8e-1, 1.6e3, 2.0e5", "PBEsol": "2.8e-5, 7.6e-2, 6.4e2, 9.5e4", "RPBE": "4.9e-3, 4.8e0, 1.2e4, 9.4e5", "fastest_over_slowest": "1.8e2, 63, 19, 9.9"}, "descending by a hop": {"prefactor": "2.4e12, 2.4e12, 2.4e12, 2.4e12 (from vibrations of 3.1, 3.4 and 4.2 THz at the site, and 4.0 and 4.6 THz across the saddle)", "r²SCAN+rVV10": "2.5e-11, 1.0e-6, 1.9e-1, 1.6e2", "PBEsol": "2.3e-15, 6.1e-10, 9.5e-4, 2.6e0", "RPBE": "1.4e-9, 2.5e-5, 1.9e0, 9.4e2", "fastest_over_slowest": "6.0e5, 4.2e4, 2.0e3, 3.6e2"}, "descending by exchange": {"prefactor": "2.4e12, 2.4e12, 2.4e12, 2.4e12 (assumed to be that for hopping on the terrace, so these rates may be tenfold off or more)", "r²SCAN+rVV10": "1.6e4, 7.0e5, 5.2e7, 5.7e8", "PBEsol": "2.7e2, 2.7e4, 5.1e6, 9.3e7", "RPBE": "2.8e4, 1.1e6, 7.3e7, 7.4e8", "fastest_over_slowest": "1.1e2, 42, 14, 7.9"}}, "sites_and_saddles_in_r²SCAN+rVV10": {"terrace site": {"nearest_neighbours_A": "2 Pt at 2.51, 2 Pt at 2.53", "distance_beyond_the_edge's_row_A": -4.12, "height_over_the_edge's_row_A": 1.64, "most_displaced_atom_of_the_slab": "Pt, by 0.18 Å", "adatom's_Bader_charge_e": 0.14, "adatom's_Hirshfeld_moment_muB": 1.52, "cell's_moment_muB": 10.75, "change_in_the_work_function_eV": -0.2, "atoms_around_the_adatom_A": "Ir 0.00 0.00 0.00; Pt -1.50 -1.22 -1.60; Pt 1.50 -1.22 -1.60; Pt 1.46 1.67 -1.23; Pt -1.46 1.67 -1.22; Pt 0.00 0.50 -3.36"}, "saddle on the terrace": {"energy_over_the_terrace_site_eV": 1.42, "nearest_neighbours_A": "2 Pt at 2.38", "distance_beyond_the_edge's_row_A": -4.07, "height_over_the_edge's_row_A": 1.93, "most_displaced_atom_of_the_slab": "Pt, by 0.27 Å", "adatom's_Bader_charge_e": 0.13, "adatom's_Hirshfeld_moment_muB": 1.75, "cell's_moment_muB": 3.69, "change_in_the_work_function_eV": -0.36, "adatom's_rough_share_of_the_motion_along_the_path": 0.94, "atoms_around_the_adatom_A": "Ir 0.00 0.00 0.00; Pt 0.00 1.85 -1.50; Pt 0.00 -1.36 -1.96; Pt -2.80 -1.13 -1.97; Pt 2.79 1.62 -1.59; Pt 2.80 -1.13 -1.97; Pt -2.79 1.63 -1.60; Pt -1.35 0.51 -3.62; Pt 1.35 0.50 -3.62"}, "site at the brink": {"energy_over_the_terrace_site_eV": 0.045, "nearest_neighbours_A": "2 Pt at 2.50, 2 Pt at 2.54", "distance_beyond_the_edge's_row_A": -1.4, "height_over_the_edge's_row_A": 1.6, "most_displaced_atom_of_the_slab": "Pt, by 0.20 Å", "adatom's_Bader_charge_e": 0.08, "adatom's_Hirshfeld_moment_muB": 1.11, "cell's_moment_muB": 8.74, "change_in_the_work_function_eV": -0.23, "atoms_around_the_adatom_A": "Ir 0.00 0.00 0.00; Pt -1.51 -1.17 -1.61; Pt 1.51 -1.18 -1.61; Pt 1.43 1.65 -1.30; Pt -1.43 1.65 -1.30; Pt 0.00 0.61 -3.39"}, "saddle of the descent by a hop": {"energy_over_the_terrace_site_eV": 1.405, "nearest_neighbours_A": "2 Pt at 2.38", "distance_beyond_the_edge's_row_A": 0.71, "height_over_the_edge's_row_A": 1.74, "most_displaced_atom_of_the_slab": "Pt, by 0.26 Å", "adatom's_Bader_charge_e": 0.11, "adatom's_Hirshfeld_moment_muB": 1.84, "cell's_moment_muB": 6.43, "change_in_the_work_function_eV": -0.36, "adatom's_rough_share_of_the_motion_along_the_path": 0.96, "atoms_around_the_adatom_A": "Ir 0.00 0.00 0.00; Pt -1.61 -0.45 -1.69; Pt 1.61 -0.45 -1.70; Pt 0.00 1.38 -3.14; Pt 0.00 -1.38 -3.76; Pt 1.40 -3.14 -2.17; Pt -1.40 -3.14 -2.17"}, "saddle of the descent by exchange": {"energy_over_the_terrace_site_eV": 0.528, "nearest_neighbours_A": "1 Pt at 2.38, 1 Pt at 2.45, 1 Pt at 2.48, 1 Pt at 2.65, 1 Pt at 2.84", "distance_beyond_the_edge's_row_A": -1.05, "height_over_the_edge's_row_A": 1.14, "most_displaced_atom_of_the_slab": "Pt, by 0.87 Å", "adatom's_Bader_charge_e": 0.14, "adatom's_Hirshfeld_moment_muB": 1.39, "cell's_moment_muB": 6.12, "change_in_the_work_function_eV": -0.06, "adatom's_rough_share_of_the_motion_along_the_path": 0.44, "atoms_around_the_adatom_A": "Ir 0.00 0.00 0.00; Pt -1.41 1.85 -0.48; Pt -1.18 -1.77 -1.22; Pt 1.97 1.23 -0.86; Pt 1.77 -1.55 -1.22; Pt 0.30 0.22 -2.81; Pt 0.33 2.96 -2.19; Pt -2.37 0.20 -2.89; Pt -3.88 1.27 -0.95"}, "site at the step's foot": {"nearest_neighbours_A": "2 Pt at 2.54, 2 Pt at 2.57, 1 Pt at 2.66", "distance_beyond_the_edge's_row_A": 2.79, "height_over_the_edge's_row_A": -0.15, "most_displaced_atom_of_the_slab": "Pt, by 0.22 Å", "adatom's_Bader_charge_e": 0.15, "adatom's_Hirshfeld_moment_muB": 1.13, "cell's_moment_muB": 3.28, "change_in_the_work_function_eV": -0.09, "atoms_around_the_adatom_A": "Ir 0.00 0.00 0.00; Pt 1.52 -0.98 -1.78; Pt -1.52 -0.98 -1.78; Pt -1.44 1.74 -1.22; Pt 1.43 1.75 -1.22; Pt 0.00 -2.65 -0.25; Pt 0.00 0.57 -3.49; Pt 2.81 -2.81 -0.26; Pt -2.81 -2.82 -0.26"}, "saddle along the step's foot": {"energy_over_the_terrace_site_eV": 0.723, "nearest_neighbours_A": "1 Pt at 2.43, 2 Pt at 2.59, 1 Pt at 2.73", "distance_beyond_the_edge's_row_A": 2.37, "height_over_the_edge's_row_A": 0.23, "most_displaced_atom_of_the_slab": "Pt, by 0.44 Å", "adatom's_Bader_charge_e": 0.15, "adatom's_Hirshfeld_moment_muB": 1.21, "cell's_moment_muB": 3.32, "change_in_the_work_function_eV": -0.13, "adatom's_rough_share_of_the_motion_along_the_path": 0.65, "atoms_around_the_adatom_A": "Ir 0.00 0.00 0.00; Pt -0.37 -0.59 -2.33; Pt 1.11 -2.28 -0.51; Pt -0.33 2.14 -1.43; Pt -1.64 -2.11 -0.51; Pt 2.46 -0.39 -1.85; Pt 2.42 2.25 -1.61; Pt -3.17 -0.44 -1.98; Pt 1.08 1.08 -3.80; Pt -3.10 2.21 -1.66"}, "rearranged structure": {"energy_over_the_terrace_site_eV": -0.421, "nearest_neighbours_A": "1 Pt at 2.53, 1 Pt at 2.64, 1 Pt at 2.68, 1 Pt at 2.70, 2 Pt at 2.71, 1 Pt at 2.72, 1 Pt at 2.78, 1 Pt at 2.92", "distance_beyond_the_edge's_row_A": -2.73, "height_over_the_edge's_row_A": 0.0, "most_displaced_atom_of_the_slab": "Pt, by 2.47 Å, with its neighbours 1 Ir at 2.53, 1 Pt at 2.59, 1 Pt at 2.60, 1 Pt at 2.62 Å", "adatom's_Bader_charge_e": 0.17, "adatom's_Hirshfeld_moment_muB": 0.0, "change_in_the_work_function_eV": -0.2, "atoms_around_the_adatom_A": "Ir 0.00 0.00 0.00; Pt 1.38 1.03 1.85; Pt -1.33 -1.11 -1.99; Pt 1.43 -1.10 -1.99; Pt -2.70 -0.02 0.06; Pt -1.35 1.69 -1.63; Pt 0.03 -2.69 -0.29; Pt 1.42 1.69 -1.59; Pt -0.05 2.74 0.50; Pt 2.91 -0.12 0.11; Pt 0.04 0.56 -3.67; Pt -2.77 2.69 0.44; Pt -2.75 -2.77 -0.30; Pt 2.85 2.72 0.49; Pt 2.82 -2.79 -0.30"}}, "clean_surface": {"work_function_eV": {"r²SCAN+rVV10": 5.72, "PBEsol": 5.71, "RPBE": 5.43}}, "free_atom": {"moment_muB": {"r²SCAN+rVV10": 3.0, "PBEsol": 3.0, "RPBE": 3.0}}, "notes_on_the_results": {"doubts": ["The search met a structure in which the atom has gone beneath the surface, or displaced or reacted with its atoms, and which is 0.17 eV lower in r²SCAN+rVV10. So any barriers are those of a metastable adatom, and the barrier to that structure, which wasn't calculated, may be lower.", "For the clean slab, the program warned in r²SCAN+rVV10 that it couldn't rule out a lower magnetic state.", "For the rearranged structure, the program warned in r²SCAN+rVV10 that it couldn't confirm the electronic state as the lowest.", "The methods give the adatom unlike spins at its lowest site, with 1.1 μB in r²SCAN+rVV10, 0.0 μB in PBEsol and 0.0 μB in RPBE."]}, "run_times": ["r²SCAN+rVV10 relaxation of a bulk metal in the DFT code (1 atoms): 10 s on 8 vCPUs (AMD EPYC).", "r²SCAN+rVV10 relaxation of a clean slab (80 atoms): 2,589 s on 16 vCPUs (AMD EPYC).", "search for sites and paths on the learned potential PET-MAD-S v1.6.0 (81 atoms): 570 s on 8 vCPUs (AMD EPYC).", "r²SCAN+rVV10 single points that steer the search in the DFT code, 7 runs (81 atoms): 21 to 66 s each on one H100.", "search for sites and paths on the learned potential PET-MAD-S v1.6.0, corrected to the DFT points so far, 4 runs (81 atoms): 344 to 419 s each on 8 vCPUs (AMD EPYC, Intel Xeon).", "r²SCAN+rVV10 points that settle a minimum, and its search for lower states, in the DFT code, 4 runs (81 atoms): 63 to 112 s each on one H100.", "r²SCAN+rVV10 points that settle a saddle, and its search for lower states, in the DFT code, 6 runs (81 atoms): 84 to 238 s each on one H100.", "r²SCAN+rVV10 single point of a clean slab, with the search for lower states, in the DFT code (80 atoms): 2,770 s on 16 vCPUs (Intel Xeon 6975P-C).", "r²SCAN+rVV10 states of a free atom in the DFT code (1 atoms): 242 s on 8 vCPUs (AMD EPYC).", "r²SCAN+rVV10 single points for the adatom's vibrations in the DFT code, 6 runs (81 atoms): 60 to 88 s each on one H100.", "PBEsol relaxation of a bulk metal in the DFT code (1 atoms): 7 s on 8 vCPUs (AMD EPYC).", "PBEsol relaxation of a clean slab, 2 runs (80 atoms): 91 to 442 s each on 16 vCPUs (AMD EPYC, Intel Xeon).", "PBEsol single point of a clean slab, with the search for lower states, in the DFT code (80 atoms): 520 s on 16 vCPUs (Intel Xeon).", "PBEsol states of a free atom in the DFT code (1 atoms): 30 s on 8 vCPUs (AMD EPYC).", "PBEsol points that settle a minimum, and its search for lower states, in the DFT code, 3 runs (81 atoms): 36 to 46 s each on one H100.", "PBEsol points that settle a saddle, and its search for lower states, in the DFT code, 6 runs (81 atoms): 45 to 58 s each on one H100.", "RPBE relaxation of a bulk metal in the DFT code (1 atoms): 8 s on 8 vCPUs (AMD EPYC).", "RPBE relaxation of a clean slab, 2 runs (80 atoms): 91 to 524 s each on 16 vCPUs (Intel Xeon, Intel Xeon 6975P-C).", "RPBE single point of a clean slab, with the search for lower states, in the DFT code (80 atoms): 491 s on 16 vCPUs (Intel Xeon).", "RPBE states of a free atom in the DFT code (1 atoms): 49 s on 8 vCPUs (AMD EPYC).", "RPBE points that settle a minimum, and its search for lower states, in the DFT code, 3 runs (81 atoms): 46 to 69 s each on one H100.", "RPBE points that settle a saddle, and its search for lower states, in the DFT code, 6 runs (81 atoms): 48 to 144 s each on one H100."]}